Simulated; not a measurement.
{"formula": "BaSr2CaPd", "space_group": "P4/mmm", "property": "relaxed structure and formation energy", "method": {"name": "r²SCAN", "program": "dft", "known_error": "On alloys and other crystals with few anions or none in our tests, it missed measured formation enthalpies by 0.05 eV per atom and volumes by 1.5% on average. Its competing phases and elements may have used any of our builds. Put on one zero, their energies agreed within 0.13 meV per atom in nine of ten, but about one magnetic run in fifty ended in another state."}, "notes": ["A learned potential took the relaxation's first steps, and DFT finished it. No distortion of lower symmetry was looked for, except any that an order of spins or orbitals brings, so the crystal may be unstable against one.", "The hull is built from a list of measured and predicted phases of these elements, in the same method. Most of those were relaxed by a learned potential and then loosely by DFT, which in a few left the potential's cell as it was.", "In our tests the cohesive energies of 22 transition metals missed by 0.4 eV per atom on average, and a compound carries its elements' errors in proportion.", "The states at the Fermi level are averaged over about 0.1 eV.", "Our list of phases has no other structure of this formula, so none was compared.", "r²SCAN can give a metal moments that are too large, or that the real one lacks, and can choose the wrong order."], "structure": {"cell": {"a": 6.127, "c": 5.884}, "sites": [["Ba", "1a", 0, 0, 0], ["Sr", "2e", 0, 0.5, 0.5], ["Ca", "1c", 0.5, 0.5, 0], ["Pd", "1d", 0.5, 0.5, 0.5]], "relaxed_in": "r²SCAN", "before_relaxation": {"source": "a calculated one from the Alexandria database", "space_group": "P4/mmm", "cell": {"a": 6.114, "c": 5.883}, "sites": [["Ba", "1a", 0, 0, 0], ["Sr", "2e", 0, 0.5, 0.5], ["Ca", "1c", 0.5, 0.5, 0], ["Pd", "1d", 0.5, 0.5, 0.5]]}}, "values": {"formation_energy_eV_per_atom": -0.279, "energy_above_hull_meV_per_atom": 37, "cohesive_energy_eV_per_atom": 2.64, "band_gap_eV": 0.0, "states_at_fermi_level_per_eV_per_atom": 0.65, "unenhanced_sommerfeld_coefficient_mJ_per_K2_per_mol_of_atoms": 1.54, "density_g_per_cm3": 3.45, "volume_Å3_per_atom": 44.18, "magnetic_order": "ferromagnetic", "kind_of_order_is_decided_in_this_method": true, "net_moment_μB_per_formula_unit": 0.48, "dimensions_of_bonding": 3, "is_polar": false, "nearest_neighbours_Å": {"Ca–Pd": 2.94, "Sr–Pd": 3.06, "Ba–Sr": 4.25}, "neighbours": {"Ba": "8 Sr at 4.25 Å and 4 Ca at 4.33 Å [cuboctahedron]", "Sr": "2 Pd at 3.06 Å (180° apart), 4 Ba at 4.25 Å and 4 Ca at 4.25 Å", "Ca": "2 Pd at 2.94 Å (180° apart), 8 Sr at 4.25 Å and 4 Ba at 4.33 Å", "Pd": "2 Ca at 2.94 Å and 4 Sr at 3.06 Å"}, "lowest_mixture_of_other_formulas": [{"formula": "Sr6Pd", "space_group": "Pnma", "share_of_atoms": 0.383, "formation_energy_eV_per_atom": -0.217, "structure_is_from": "Alexandria"}, {"formula": "Ca7Pd3", "space_group": "Pnma", "share_of_atoms": 0.286, "formation_energy_eV_per_atom": -0.503, "structure_is_by_analogy": true}, {"formula": "Ba2SrPd", "space_group": "Immm", "share_of_atoms": 0.238, "formation_energy_eV_per_atom": -0.367, "structure_is_from": "Alexandria"}, {"formula": "Ba13Sr2", "space_group": "P-1", "share_of_atoms": 0.093, "formation_energy_eV_per_atom": -0.022, "structure_is_from": "Alexandria"}], "energy_above_that_mixture_meV_per_atom": 37}, "notes_on_the_results": {"notes": ["The formation energy is relative to bcc Ba, fcc Sr (ferromagnetic in r²SCAN, unlike the real metal; the moments lower that metal by about 8 meV per Sr atom), fcc Ca and fcc Pd (ferromagnetic in r²SCAN, unlike the real metal; the moments lower that metal by about 10 meV per Pd atom)."]}, "run_times": {"relaxation_and_ground_state": ["The learned potential PET-MAD, first guess at the structure, which DFT may not use (5 atoms): 15 s on 4 vCPUs (AMD EPYC).", "r²SCAN single point, 13 runs: from 6 s (5 atoms, 150 k-points, light settings) to 51 s (10 atoms, 72 k-points, spin-polarised, light settings) on 4 vCPUs (AMD EPYC), summing to 5.9 min.", "r²SCAN single point (20 atoms, 48 k-points, spin-polarised, light settings): 66 s on 16 vCPUs (AMD EPYC).", "r²SCAN relaxation, 2 runs (5 atoms, spin-polarised): 17 s (180 k-points, 5 steps) and 21 s (384 k-points, 4 steps) on 16 vCPUs (AMD EPYC).", "r²SCAN relaxation (5 atoms, 384 k-points, 4 steps): 20 s on 4 vCPUs (AMD EPYC).", "r²SCAN single point with band energies (5 atoms, 384 k-points, bands at 113 k-points, spin-polarised): 12 s on 16 vCPUs (AMD EPYC).", "Together these used 57 vCPU-minutes."]}}